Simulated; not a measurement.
{"formula": "CaRhIn", "space_group": "P-62m", "property": "relaxed structure and formation energy", "method": {"name": "r²SCAN", "program": "dft", "known_error": "On alloys and other crystals with few anions or none in our tests, it missed measured formation enthalpies by 0.05 eV per atom and volumes by 1.5% on average. Its competing phases and elements may have used any of our builds. Put on one zero, their energies agreed within 0.13 meV per atom in nine of ten, but about one magnetic run in fifty ended in another state."}, "notes": ["A learned potential took the relaxation's first steps, and DFT finished it. No distortion of lower symmetry was looked for, except any that an order of spins or orbitals brings, so the crystal may be unstable against one.", "The hull is built from a list of measured and predicted phases of these elements, in the same method. Most of those were relaxed by a learned potential and then loosely by DFT, which in a few left the potential's cell as it was.", "In our tests the cohesive energies of 22 transition metals missed by 0.4 eV per atom on average, and a compound carries its elements' errors in proportion.", "The states at the Fermi level are averaged over about 0.1 eV.", "A label such as Rh1 counts that element's sites, in the structure's order.", "The formation energy is relative to fcc Ca, fcc Rh and tetragonal In."], "structure": {"cell": {"a": 7.232, "c": 4.287}, "sites": [["Ca", "3f", 0.4127, 0, 0], ["Rh", "1a", 0, 0, 0], ["Rh", "2d", "1/3", "2/3", 0.5], ["In", "3g", 0.7483, 0, 0.5]], "relaxed_in": "r²SCAN", "before_relaxation": {"source": "a calculated one from the Open Quantum Materials Database", "space_group": "P-62m", "cell": {"a": 7.281, "c": 4.291}, "sites": [["Ca", "3f", 0.4137, 0, 0], ["Rh", "1a", 0, 0, 0], ["Rh", "2d", "1/3", "2/3", 0.5], ["In", "3g", 0.7475, 0, 0.5]]}}, "values": {"formation_energy_eV_per_atom": -0.587, "energy_above_hull_meV_per_atom": 27, "cohesive_energy_eV_per_atom": 3.89, "band_gap_eV": 0.0, "states_at_fermi_level_per_eV_per_atom": 0.45, "unenhanced_sommerfeld_coefficient_mJ_per_K2_per_mol_of_atoms": 1.06, "density_g_per_cm3": 6.62, "volume_Å3_per_atom": 21.57, "magnetic_order": "none", "dimensions_of_bonding": 3, "is_polar": false, "nearest_neighbours_Å": {"Rh–In": 2.75, "Ca–Rh": 2.98}, "neighbours": {"Ca": "5 Rh (1 at 2.98 and 4 at 3.06 Å) and 6 In (2 at 3.24 and 4 at 3.37 Å)", "Rh1": "6 In at 2.81 Å and 3 Ca at 2.98 Å", "Rh2": "3 In at 2.75 Å and 6 Ca at 3.06 Å", "In": "4 Rh (2 at 2.75 and 2 at 2.81 Å), 2 In at 3.15 Å and 6 Ca (2 at 3.24 and 4 at 3.37 Å)"}, "shortest_distances_of_other_pairs_Å": {"Ca–Ca": 3.78}, "lowest_mixture_of_other_formulas": [{"formula": "Ca2Rh2In3", "space_group": "C2/m", "share_of_atoms": 0.583, "formation_energy_eV_per_atom": -0.621, "structure_is_by_analogy": true}, {"formula": "Ca2Rh2In", "space_group": "Immm", "share_of_atoms": 0.417, "formation_energy_eV_per_atom": -0.573, "structure_is_from": "OQMD"}], "energy_above_that_mixture_meV_per_atom": 14}, "notes_on_the_results": {"notes": ["The crystal lies 27 meV per atom above another structure of this formula, one from the Materials Project in space group Pnma. That structure has a formation energy of −0.614 eV per atom and 21.8 Å³ per atom, and is listed with 12 atoms in its primitive cell. On its own mesh of k-points, that structure's gap is zero in r²SCAN. The Materials Project or the COD lists a sample in that space group.", "No lower state came from starting with parallel or opposed spins."]}, "run_times": {"relaxation_and_ground_state": ["The learned potential PET-MAD, first guess at the structure, which DFT may not use (9 atoms): 12 s on 4 vCPUs (AMD EPYC).", "r²SCAN single point, 10 runs: from 17 s (9 atoms, 288 k-points, light settings) to 64 s (18 atoms, 100 k-points, spin-polarised, light settings) on 4 vCPUs (Intel Xeon), summing to 5.6 min.", "r²SCAN single point, 2 runs (18 atoms, 144 k-points, spin-polarised, light settings): 48 to 53 s each on 16 vCPUs (Intel Xeon).", "r²SCAN relaxation (9 atoms, 225 k-points, 5 steps): 42 s on 4 vCPUs (Intel Xeon).", "r²SCAN single point with band energies (9 atoms, 324 k-points, bands at 116 k-points): 20 s on 16 vCPUs (Intel Xeon).", "Together these used 58 vCPU-minutes."]}}